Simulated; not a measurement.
{"series": "The resistance of the (31-41) twin boundary in hcp conductors", "what_changes": "the conductor, and with it any crystal structure and the boundary's lowest form, such as which element lies on its plane", "about": "These values are gathered from the members' own records, and the series may have further members that aren't given here. A pair of members is compared in the methods that have both. The methods disagree on it if two put it in opposite orders, each by more than any stated margin, and it's otherwise too close to tell if one is within that margin. Signs are counted likewise. A percentage is null where the mean size is within the margin. Agreement between methods doesn't show that they're right.", "quantities": [{"quantity": "the specific resistance at 300 K, in fΩ m²", "methods_and_checks": [{"for": ["Co (hcp)"], "about": "The resistance leaves out the perfect crystals' ballistic one. In a magnet each spin's resistance is found alone, and the two are combined in parallel. This method missed its lab check. As a share of what measured polycrystals show for each boundary crossed, which is itself uncertain by up to twofold, the median resistance of clean coincidence boundaries was about 90% in Al, 20% in Cu and 20% in Ni. Against less certain measurements it was about 50% in Au and 80% in Mo. Aluminium's coherent twin resisted 9 times as much as in its one measurement, in each of two programs. Earlier studies by this method missed too, as real boundaries in bulk metals resisted more than the calculated ones."}, {"for": ["Hf (hcp)", "Os (hcp)", "Re (hcp)"], "about": "Landauer transmission from plane-wave DFT, in r²SCAN, PBEsol, LAK (the meta-GGA of Lebeda, Aschebrock and Kümmel) and PBEsol+SOC (with spin–orbit coupling), across one flat, ordered boundary that r²SCAN relaxed from potentials' proposals. The resistance leaves out the perfect crystals' ballistic one. This method missed its lab check. As a share of what measured polycrystals show for each boundary crossed, which is itself uncertain by up to twofold, the median resistance of clean coincidence boundaries was about 90% in Al, 20% in Cu and 20% in Ni. Against less certain measurements it was about 50% in Au and 80% in Mo. Aluminium's coherent twin resisted 9 times as much as in its one measurement, in each of two programs. Earlier studies by this method missed too, as real boundaries in bulk metals resisted more than the calculated ones."}, {"for": ["Ru (hcp)", "Zr (hcp)"], "about": "Landauer transmission from plane-wave DFT, in r²SCAN, PBEsol and LAK (the meta-GGA of Lebeda, Aschebrock and Kümmel), across one flat, ordered boundary that r²SCAN relaxed from potentials' proposals. The resistance leaves out the perfect crystals' ballistic one. This method missed its lab check. As a share of what measured polycrystals show for each boundary crossed, which is itself uncertain by up to twofold, the median resistance of clean coincidence boundaries was about 90% in Al, 20% in Cu and 20% in Ni. Against less certain measurements it was about 50% in Au and 80% in Mo. Aluminium's coherent twin resisted 9 times as much as in its one measurement, in each of two programs. Earlier studies by this method missed too, as real boundaries in bulk metals resisted more than the calculated ones."}, {"for": ["Ti (hcp)"], "about": "Landauer transmission from plane-wave DFT, in r²SCAN, PBEsol and LDA, across one flat, ordered boundary that r²SCAN relaxed from potentials' proposals. The resistance leaves out the perfect crystals' ballistic one. This method missed its lab check. As a share of what measured polycrystals show for each boundary crossed, which is itself uncertain by up to twofold, the median resistance of clean coincidence boundaries was about 90% in Al, 20% in Cu and 20% in Ni. Against less certain measurements it was about 50% in Au and 80% in Mo. Aluminium's coherent twin resisted 9 times as much as in its one measurement, in each of two programs. Earlier studies by this method missed too, as real boundaries in bulk metals resisted more than the calculated ones."}], "members": [{"member": "Co (hcp)"}, {"member": "Hf (hcp)", "r²SCAN": 3.22, "PBEsol": 2.82, "LAK": 3.91, "PBEsol+SOC": 2.86}, {"member": "Os (hcp)", "r²SCAN": 1.58, "PBEsol": 1.52, "LAK": 1.79, "PBEsol+SOC": 1.63}, {"member": "Re (hcp)", "r²SCAN": 1.83, "PBEsol": 1.7, "LAK": 2.14, "PBEsol+SOC": 1.93}, {"member": "Ru (hcp)", "r²SCAN": 0.818, "PBEsol": 0.817, "LAK": 0.828}, {"member": "Ti (hcp)", "note": "The bicrystal in which it was searched was distorted even in its grains' middles, so thicker grains may have another form. In PBEsol and LDA: the program warned of lost moment.", "r²SCAN": 3.37, "PBEsol": 2.71, "LDA": 2.62}, {"member": "Zr (hcp)", "note": "Few or none of the search's random starts led straight to this form, so a lower one may well exist. The bicrystal in which it was searched was distorted even in its grains' middles, so thicker grains may have another form.", "r²SCAN": 3.03, "PBEsol": 2.88, "LAK": 3.17}]}]}